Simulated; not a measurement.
{"property": "core-level binding energies and their shifts (XPS)", "surface": "bare Pt(111)", "species": "AlMe3 (trimethylaluminium), after a reaction on the surface. It is split into CH3Al (bonded to the surface's Pt) and 2 × CH3 (bonded to the surface's Pt). Within the adsorbate 2 Al–C bonds opened.", "structure_from": "r²SCAN+rVV10 in our DFT code relaxed it, after a search with a learned potential. That search was for the whole adsorbate and met this product on the way, so other products may lie lower, and the barrier to it wasn't calculated. In that functional it lies at -3.87 eV from the clean slab and the free adsorbate.", "series": ["Core levels of the products of the adsorption of the methylaluminium chlorides on bare Pt(111), changing the number of Cl", "Core levels of the products of the adsorption of compounds of Al on bare Pt(111), changing the ligands", "Core levels of the products of the adsorption of the compounds MMe3 on bare Pt(111), changing the central atom M", "Core levels of the products of the adsorption of AlMe3 on the close-packed faces of bare metals, changing the metal"], "slab": "The slab was cut from the bulk crystal, with 4 atomic layers. The lowest 2 are held at the bulk's places. Here its cell has 64 Pt, Al, 3 C and 9 H in all, on 1.07 nm², which makes 0.94 of the added species per nm².", "definition": "A binding energy is the energy that takes one electron out of that atom's core shell, with the other electrons relaxed and the nuclei held, as in the main line of an X-ray photoelectron spectrum (XPS). It counts from the Fermi level. For a shift from a gas, the clean face's work function is added. A shift is this line less the other, so that a positive one is a higher binding energy. Its initial-state part is the change in the depth of the shell's Kohn–Sham level without a hole, and its final-state part is the rest, which is negative where the hole is better screened. Satellites, multiplets and vibrations are left out.", "method": "Plane-wave PAW DFT in VASP 6.6.1, in r²SCAN, RPBE and PBEsol, all on that one structure, with a cutoff of 450 eV, real-space projectors, Gaussian smearing of 0.15 eV, a Γ-centred 3×3 mesh, and the Coulomb kernel cut off across the vacuum. The PAW files are Pt, Al_GW, C and H. Each energy is the difference of two self-consistent total energies, with and without the hole (ΔSCF). The hole is spherical and has no spin, and the rest of the core is frozen. The runs have no spin. The electron goes to the Fermi level. Our own classical correction, for a charge and its mirror image with the calculated dipole, takes out the repulsion of the hole's periodic images. Charges are Bader's, from critic2, and count the hole's own. They're only a rough guide to a shift, since a hole makes its atom's basin swell, and the border between two atoms of one element moves easily. So a species' gain of Bader electrons overstates what the hole draws from the slab, most of all where its atom is bonded to the surface. A bond here is a distance within about 0.4 Å of the sum of two covalent radii. For H that is 0.3 Å, so a line's fragment may be named without an H that bridges to the surface.", "scale": "The calculation gives only differences, so each functional is made to match one measured line of each element, which no shift depends on: Al 2p3/2 at 72.7 eV from the Fermi level in aluminium (as given by Preobrajenski et al., 2021); C 1s at 290.84 eV in CH4 gas (as given by Wang and Chong, 2025); Pt 4f7/2 at 71.07 eV from the Fermi level in platinum (as given by NIST Technical Note 1289).", "known_errors": "Our lab check was on faces of metals, clean and with atoms or small molecules. r²SCAN missed 19 measured shifts of the substrate's own top atoms by 0.07 eV on average, or 20% of their mean size (RPBE by 0.06 eV and PBEsol by 0.06 eV), and by 0.1 at most, and had the right sign in 15 of the 15 of 0.2 eV or more. It missed 34 binding energies by 0.20 eV on average, or 0.05% (RPBE by 0.26 eV and PBEsol by 0.27 eV), and by 0.7 at most. In a change of those from one species or surface to another it missed by 0.29 eV, or 23% of the changes' mean size. That met our own marks. It had no case like this one, with such a species on this sort of substrate, so these values' errors may be larger. The scale of Al is set in a metallic crystal, and carries over to other materials less well. On such scales r²SCAN's binding energies of gases were off from measurements by -0.1 to +0.1 eV for Sn, -1.2 to -0.3 eV for Ti, -1.1 to -0.3 eV for Cr, +0.3 to +0.4 eV for Fe and +0.2 to +0.9 eV for Co (at most 0.3%), and no other element was tested. A distance between such a line and another element's has that error too, and shifts between like compounds should be surer. On the molecules by which we chose the PAW files, r²SCAN's shifts differed on average from those of all-electron PySCF, whose whole core relaxes, by 0.15 eV for Al (6%; 6 molecules; 0.09 eV in the final-state part alone), 0.05 eV for C (1%; 10 molecules; 0.03 eV in the final-state part alone) and 0.03 eV for Pt (2%; 3 molecules; 0.05 eV in the final-state part alone). In tests on Al, Cu or Ru, a line moved by 0.02 eV on average and 0.07 at most with the holes twice as far apart, at the same coverage (6 holes, in PBEsol); by 0.01 eV on average and 0.02 at most with a finer k-mesh (6 holes, in PBEsol); by 0.04 eV on average and 0.14 at most with a cutoff of 600 eV and exact projectors (6 holes, in r²SCAN). At the top of a tall species the holes' distance moved one by 0.11 eV. No thicker slab of a metal was tested. No shift of a surface species from a free molecule was checked against measurements, and such a one also has the error of the face's vacuum level. The lines are for this coverage, and include the field of the species in the other cells. In three PBEsol tests outside metals, a quarter of the coverage moved a line by 0.14 to 0.37 eV, or 14 to 27% of the species' change to the vacuum level. A line also depends on its structure: bonds 0.02 Å shorter moved one molecule's Hf 4f by 0.22 eV.", "substrate": {"about": "Its own lines are of a hole in a supercell of 64 atoms of the bulk crystal, at the slab's calculated lattice. The scales' crystals have lattices of their own, so even a pure metal's line can differ a little from the one that sets its scale.", "binding_energy_eV": {"Pt 4f7/2": {"r²SCAN": 71.06, "RPBE": 71.06, "PBEsol": 71.06}}, "clean_face's_work_function_eV": {"r²SCAN": 5.79, "RPBE": 5.53, "PBEsol": 5.84}, "work_function_with_the_species_in_r²SCAN_eV": 4.96}, "lines": [{"line": "Al 2p3/2", "atom": "Al1", "which_is": "Al in CH3Al, bonded to C, and to 3 Pt of the surface", "atoms_like_it_with_itself": 1, "bond_lengths_ang": {"C": [1.94], "surface Pt": [2.42, 2.45, 2.45]}, "height_over_the_clean_face's_outermost_heavy_atom_ang": 1.9, "binding_energy_eV": {"r²SCAN": 72.37, "RPBE": 72.44, "PBEsol": 72.42}, "shifts": [{"from": "free AlMe3's Al bonded to 3 C", "eV": {"r²SCAN": -1.18, "RPBE": -1.31, "PBEsol": -1.06}, "initial-state_part_in_r²SCAN_eV": 2.05, "final-state_part_in_r²SCAN_eV": -3.23}], "in_r²SCAN": {"bader_charge_without_and_with_the_hole_e": [2.12, 1.57], "species'_gain_of_bader_electrons_with_the_hole": 1.41, "correction_for_the_hole's_images_already_included_eV": -0.01}}, {"line": "C 1s", "atom": "C2", "which_is": "C in CH3, bonded to 3 H, and to Pt of the surface", "atoms_like_it_with_itself": 2, "bond_lengths_ang": {"H": [1.09, 1.09, 1.09], "surface Pt": [2.06]}, "height_over_the_clean_face's_outermost_heavy_atom_ang": 2.3, "binding_energy_eV": {"r²SCAN": 282.95, "RPBE": 283.03, "PBEsol": 283.01}, "shifts": [{"from": "free AlMe3's C bonded to 3 H and Al", "eV": {"r²SCAN": -0.71, "RPBE": -0.87, "PBEsol": -0.69}, "initial-state_part_in_r²SCAN_eV": 2.3, "final-state_part_in_r²SCAN_eV": -3.01}], "in_r²SCAN": {"bader_charge_without_and_with_the_hole_e": [-0.14, -1.05], "species'_gain_of_bader_electrons_with_the_hole": 0.76, "range_of_the_like_atoms'_initial-state_shifts_from_this_one_eV": [0.0, 0.06], "correction_for_the_hole's_images_already_included_eV": -0.02}}, {"line": "C 1s", "atom": "C3", "which_is": "C in CH3Al, bonded to 3 H and Al", "atoms_like_it_with_itself": 1, "bond_lengths_ang": {"H": [1.09, 1.09, 1.09], "Al": [1.94]}, "height_over_the_clean_face's_outermost_heavy_atom_ang": 3.8, "binding_energy_eV": {"r²SCAN": 283.24, "RPBE": 283.36, "PBEsol": 283.32}, "shifts": [{"from": "free AlMe3's C bonded to 3 H and Al", "eV": {"r²SCAN": -0.42, "RPBE": -0.55, "PBEsol": -0.39}, "initial-state_part_in_r²SCAN_eV": 1.57, "final-state_part_in_r²SCAN_eV": -1.99}], "in_r²SCAN": {"bader_charge_without_and_with_the_hole_e": [-0.76, -1.37], "species'_gain_of_bader_electrons_with_the_hole": 0.59, "correction_for_the_hole's_images_already_included_eV": -0.17}}, {"line": "Pt 4f7/2", "atom": "Pt4", "which_is": "surface Pt bonded to 9 Pt, and to C of the species", "atoms_like_it_with_itself": 2, "bond_lengths_ang": {"Pt": "2.77 to 2.93", "species C": [2.06]}, "height_over_the_clean_face's_outermost_heavy_atom_ang": 0.2, "binding_energy_eV": {"r²SCAN": 71.54, "RPBE": 71.45, "PBEsol": 71.41}, "shifts": [{"from": "the substrate's own line", "eV": {"r²SCAN": 0.48, "RPBE": 0.39, "PBEsol": 0.35}, "initial-state_part_in_r²SCAN_eV": 0.01, "final-state_part_in_r²SCAN_eV": 0.47}], "in_r²SCAN": {"bader_charge_without_and_with_the_hole_e": [0.07, 0.09], "correction_for_the_hole's_images_already_included_eV": 0.0}}, {"line": "Pt 4f7/2", "atom": "Pt5", "which_is": "surface Pt bonded to 9 Pt, and to Al of the species", "atoms_like_it_with_itself": 3, "bond_lengths_ang": {"Pt": "2.74 to 2.87", "species Al": [2.45]}, "height_over_the_clean_face's_outermost_heavy_atom_ang": 0.1, "binding_energy_eV": {"r²SCAN": 71.11, "RPBE": 71.06, "PBEsol": 71.04}, "shifts": [{"from": "the substrate's own line", "eV": {"r²SCAN": 0.05, "RPBE": 0.0, "PBEsol": -0.03}, "initial-state_part_in_r²SCAN_eV": -0.29, "final-state_part_in_r²SCAN_eV": 0.34}], "in_r²SCAN": {"bader_charge_without_and_with_the_hole_e": [-0.46, -0.33], "correction_for_the_hole's_images_already_included_eV": 0.0}}], "agreement_of_the_functionals": {"shifts_whose_sign_they_agree_on": 4, "shifts_whose_sign_they_disagree_on": 0, "other_shifts_within_0.1_eV_of_zero_in_one_or_more": 1, "their_mean_span": "0.16 eV, or 28% of the shifts' mean size"}, "clean_face's_top_atoms'_binding_energies_in_r²SCAN_eV": ["Pt bonded to 9 Pt, 0.0 Å deep: 70.72", "Pt bonded to 12 Pt, 2.3 Å deep: 71.01"], "structure": {"about": "In Å, with z along the outward normal. The atoms with lines are numbered, and the rest of the species and the slab's nearest atoms follow.", "cell_ang": [[11.102, 0.0, 0.0], [-5.551, 9.615, 0.0], [0.0, 0.0, 21.0]], "atoms": ["Al1 0.00 0.00 0.00", "C2 -2.84 -3.23 0.40", "C3 -0.05 -0.03 1.94", "Pt4 -2.84 1.64 -1.64", "Pt5 -0.04 1.67 -1.79", "H 0.86 -0.49 2.33", "H -0.91 -0.59 2.30", "H -0.11 0.99 2.34", "C -3.01 1.73 0.41", "H -2.15 2.28 0.80", "H -3.03 0.71 0.80", "H -3.93 2.25 0.66", "H -1.81 -3.25 0.74", "H -3.37 -4.13 0.72", "H -3.36 -2.34 0.75", "Pt -2.83 -3.19 -1.66", "Pt 1.40 -0.81 -1.80", "Pt -1.46 -0.80 -1.79", "Pt 1.35 4.02 -1.87", "Pt -1.43 4.03 -1.87", "Pt -5.61 1.62 -1.88", "Pt -4.21 4.03 -1.87", "Pt 2.74 1.63 -1.86", "Pt -4.22 -0.78 -1.87", "Pt -1.45 2.40 -4.10", "Pt 1.33 2.42 -4.14", "Pt -0.05 0.02 -4.11", "Pt -2.81 0.04 -4.10", "Pt -4.19 2.41 -4.12", "Pt -5.59 6.42 -1.87", "Pt 4.12 4.02 -1.87", "Pt -0.05 6.43 -1.87"]}, "run_times": ["the ground state of a slab in VASP, in PBEsol and then RPBE and then r²SCAN (77 atoms): 1,451 s on 16 vCPUs (Intel Xeon).", "a core hole of a slab in VASP, in PBEsol and then RPBE and then r²SCAN, 5 runs (77 atoms): 1,575 to 2,016 s each on 16 vCPUs (AMD EPYC, Intel Xeon)."]}